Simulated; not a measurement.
{"formula": "EuGa2Se4", "space_group": "Fddd", "property": "relaxed structure and ground state", "method": {"name": "LDA", "program": "dft", "in_general": "The crystal is relaxed with density functional theory in a plane-wave PAW code, using LDA, the local density approximation, with spin. DFT starts from a learned potential's guess (PET-MAD or PET-OMat) where that lies near the starting structure, and from the starting structure too where the guess goes far. A few collinear magnetic orders are tried wherever a moment survives, and the relaxation keeps the starting symmetry unless such an order lowers it. All this is at 0 K, for perfectly ordered crystals, without zero-point energy, spin–orbit coupling, a Hubbard U or long-range dispersion forces.", "caveats": ["The ground state's runs didn't search the filling of the open d or f shell, so a state of lower energy, perhaps with a gap, may have been missed.", "Its PAW files were made for PBE, and in tests two programs' LDA formation energies typically differed by 0.01 eV per atom, and by 0.02 in oxides."]}, "caution": "Some of these results are doubtful; see the notes after them.", "values": {"volume_Å3_per_atom": 24.23, "density_g_per_cm3": 5.94, "formation_energy_eV_per_atom": -1.025, "band_gap_eV": 0.0, "magnetic_order": "ferrimagnetic", "net_spin_moment_μB_per_formula_unit": 0.0, "largest_atomic_spin_moment_μB": 6.78}, "structure": {"origin_choice": 2, "cell": {"a": 12.556, "b": 20.713, "c": 20.872}, "sites": [["Eu", "8a", 0.125, 0.125, 0.125], ["Eu", "8b", 0.125, 0.125, 0.625], ["Eu", "16g", 0.125, 0.125, 0.3731], ["Ga", "32h", 0.0838, 0.3049, 0.2496], ["Ga", "32h", 0.1239, 0.26, 0.7505], ["Se", "32h", 0.0014, 0.2502, 0.3389], ["Se", "32h", 0.0014, 0.2503, 0.6618], ["Se", "32h", -0.0058, 0.3417, 0.4988], ["Se", "32h", 0.0158, 0.0861, 0.7513]], "relaxed_in": "LDA", "starting_structure": "a measured one from the Crystallography Open Database", "before_relaxation": {"space_group": "Fddd", "origin_choice": 2, "cell": {"a": 12.736, "b": 21.336, "c": 21.579}, "sites": [["Eu", "8a", 0.125, 0.125, 0.125], ["Eu", "8b", 0.125, 0.125, 0.625], ["Eu", "16g", 0.125, 0.125, 0.3731], ["Ga", "32h", 0.0842, 0.3044, 0.2498], ["Ga", "32h", 0.1233, 0.2614, 0.7506], ["Se", "32h", 0.0012, 0.2502, 0.3352], ["Se", "32h", 0.0014, 0.2502, 0.665], ["Se", "32h", 0.0008, 0.3432, 0.4986], ["Se", "32h", 0.0148, 0.0813, 0.751]]}}, "measured": ["Measured at an unlisted temperature: a = 12.736 Å, b = 21.336 Å and c = 21.579 Å (Revue de Chimie Minerale 18, 277, 1981; COD 1537039). The relaxed volume is 7.4% smaller. In the measured cell, the relaxed fractional coordinates put every atom within 0.11 Å of its measured place."], "notes_on_the_results": {"notes": ["Relaxed EuGa₂Se₄: space group Fddd, 56 atoms in the primitive cell, 24.23 Å³ per atom, 5.94 g/cm³", "Neighbours: Eu1, Eu2 and Eu3 have 8 Se at 3.07 to 3.14 Å. Ga1 and Ga2 have 4 Se at 2.37 to 2.42 Å [GaSe₄, with angles of 99 to 123°]. Se1 and Se2 have 2 Ga at 2.41 to 2.42 Å (80 to 81° apart) and 2 Eu at 3.10 to 3.14 Å. Se3 and Se4 have 2 Ga at 2.37 to 2.42 Å (108 to 109° apart) and 2 Eu at 3.07 to 3.08 Å. The shortest Ga–Ga distance is 3.10 Å and Eu–Ga 3.83 Å.", "Formation energy: −1.025 eV per atom, from bcc Eu (space group Im-3m, antiferromagnetic in LDA), α-Ga (space group Cmce) and trigonal Se (space group P3_121).", "Magnetism: undecided, since the lowest states are too close to rank with confidence. One has a net moment of 1.7 μB per formula unit, and the results here are for another, which is ferrimagnetic, with no net moment. Its opposed Eu moments are equal, as in an antiferromagnet, and it counts as ferrimagnetic only because no symmetry relates their sites. Spins are opposed in all of the Eu1–Eu3 pairs at 5.18 Å and in all of the Eu2–Eu3 pairs at 5.26 Å. The pairs that Se bridges at over 140° are Eu–Se–Eu at 6.06 Å (151 to 153°), all opposed. The moments within atomic spheres, whose radii are about 0.4 of each atom's shortest bond and so grow with it, are Eu1 6.78, Eu2 6.78, Eu3 −6.78 μB.", "This is the lowest state found from 46 collinear starts. On the structure relaxed from parallel spins, rougher runs with fewer k-points give the states these energies in meV per Eu, by the share of pairs that are opposed: all of Eu1–Eu3 at 5.18 Å, all of Eu2–Eu3 at 5.26 Å, half of Eu1–Eu3 at 6.06 Å, half of Eu2–Eu3 at 6.06 Å and all of Eu1–Eu2 at 6.28 Å, −1.4; this order (all of Eu1–Eu3 at 5.18 Å, all of Eu2–Eu3 at 5.26 Å, all of Eu1–Eu3 at 6.06 Å, all of Eu2–Eu3 at 6.06 Å and none of Eu1–Eu2 at 6.28 Å), −1.3; all of Eu1–Eu3 at 5.18 Å, all of Eu2–Eu3 at 5.26 Å, half of Eu1–Eu3 at 6.06 Å, half of Eu2–Eu3 at 6.06 Å and none of Eu1–Eu2 at 6.28 Å, −1.2; parallel, 0. With the full k-points, and relaxed only where that promised a gain, this state lies 1.4 meV per Eu below parallel spins. Relaxing this order promised next to no gain, so its structure is the one to which the parallel start relaxed. The order that is lowest in the list ends 0.1 meV per Eu above this one. The list leaves out further states, from −1.2 up.", "Band gap (LDA): none, or under 0.05 eV, as the valence and conduction bands touch or nearly do. They are at most 0.02 eV apart, and the search goes no further. The density of states at the Fermi level, averaged over about 0.1 eV, is 0.15 per eV per atom. Its spin polarisation is 3%, in favour of the spin of the negative moments. It isn't a half-metal: the spin of the positive moments has a gap of 1.55 eV, but the Fermi level lies 0.30 eV above it. But LDA puts europium's filled 4f states too high, which often closes a gap, and makes what is said of the two spins unreliable. The electrons here nearly fill whole bands, so the real crystal may well be a semiconductor."], "on_the_method": {"caveats": ["The density of states at the Fermi level, averaged over about 0.1 eV, is 0.15 per eV per atom. Its spin polarisation is 3%, in favour of the spin of the negative moments. It isn't a half-metal: the spin of the positive moments has a gap of 1.55 eV, but the Fermi level lies 0.30 eV above it. But LDA puts europium's filled 4f states too high, which often closes a gap, and makes what is said of the two spins unreliable."]}}, "run_times": {"this_calculation": ["The learned potential PET-OMat, first guess at the structure, which DFT may not use (56 atoms): 11 s on 4 vCPUs (AMD EPYC).", "LDA single point, 52 runs (spin-polarised): from 30 s (56 atoms, 3×3×3 k-mesh, light settings) to 5.8 min (112 atoms, 32 k-points) on 16 vCPUs, summing to 92 min.", "LDA relaxation (56 atoms, 3×3×3 k-mesh, spin-polarised, 7 steps): 1.8 min on 16 vCPUs (AMD EPYC).", "LDA single point with band energies, 2 runs (56 atoms, 4×4×4 k-mesh, spin-polarised): 4.0 min (bands at 11 k-points) and 7.2 min (bands at 50 k-points) on 16 vCPUs.", "Together these used 28 vCPU-hours."]}}